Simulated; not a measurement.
{"formula": "AuHf4N3", "space_group": "P6_3/mmc", "property": "electric field gradients and quadrupole couplings", "method": {"name": "r²SCAN", "program": "dft", "known_error": "These runs use's own PAW data, which differ from the ground state's."}, "notes": ["The gradients are for atoms at rest. Vzz is the tensor's principal value of largest size. A coupling is the size of eQVzz/h, for the isotope's tabulated quadrupole moment Q (Stone, IAEA, INDC(NDS)-0833, 2021). A site's number counts its element's sites in the structure's order.", "Spin–orbit coupling is left out, which can move the gradients at and beside Au and Hf. In our tests it moved some heavy elements' by next to nothing, and Bi's in Bi₂Se₃ by over half."], "structure": {"cell": {"a": 3.223, "c": 24.354}, "sites": [["Au", "2c", "1/3", "2/3", 0.25], ["Hf", "4e", 0, 0, 0.1584], ["Hf", "4f", "1/3", "2/3", 0.0549], ["N", "2a", 0, 0, 0], ["N", "4f", "1/3", "2/3", 0.6064]], "relaxed_in": "r²SCAN", "starting_structure": "a calculated one from the Open Quantum Materials Database"}, "values": {"sites": {"Au": {"Vzz_1e21_V_per_m2": -52.1, "asymmetry": 0.0, "Vzz_axis": "along c", "isotope": "197Au", "quadrupole_coupling_size_MHz": 690, "highest_NQR_line_MHz": 345}, "Hf1": {"Vzz_1e21_V_per_m2": 6.15, "asymmetry": 0.0, "isotope": "177Hf", "quadrupole_coupling_size_MHz": 502, "highest_NQR_line_MHz": 107}, "Hf2": {"Vzz_1e21_V_per_m2": 0.44, "asymmetry": 0.0, "isotope": "177Hf", "quadrupole_coupling_size_MHz": 35.8, "highest_NQR_line_MHz": 7.66}, "N1": {"Vzz_1e21_V_per_m2": -0.49, "asymmetry": 0.0, "isotope": "14N", "quadrupole_coupling_size_MHz": 0.242, "highest_NQR_line_MHz": 0.181}, "N2": {"Vzz_1e21_V_per_m2": -0.31, "asymmetry": 0.0, "isotope": "14N", "quadrupole_coupling_size_MHz": 0.152, "highest_NQR_line_MHz": 0.114}}}, "ground_state": {"method": "r²SCAN", "program": "dft", "energy_above_hull_meV_per_atom": 67, "magnetic_order": "none"}, "notes_on_the_results": {"notes": ["By Löwdin's projections in the DFT code, Au's d orbitals hold 9.52 electrons, and dxy + dx²−y² − (dxz + dyz)/2 − dz² is +0.09, with z along the axis of Vzz. These counts move charge from anions to cations, so they compare only between sites with like neighbours, and to about 0.03 electron. A positive imbalance makes Vzz more positive, but uneven p orbitals, which aren't counted, often outweigh it.", "The gradient at Au is less sure than the known error says. Those of linear gold(I) were 11 to 38% too small, and those of square-planar gold(III) up to 1.9 mm/s off, most of all where the measured one is near zero.", "At Hf1, Hf2, N1 and N2, a coarser mesh of k-points may change the gradient by up to a quarter, or by 0.04 × 10²¹ V/m² where it is small."]}, "run_times": {"this_property": ["r²SCAN single point with electric field gradients (16 atoms, 1,200 k-points): 1.9 min on 4 vCPUs (Intel Xeon).", "r²SCAN single point with electric field gradients on a coarser k-mesh as a check (16 atoms, 450 k-points): 78 s on 4 vCPUs (Intel Xeon).", "r²SCAN single point (16 atoms, 450 k-points): 68 s on 4 vCPUs (Intel Xeon).", "Together these used 17 vCPU-minutes."]}}